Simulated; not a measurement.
{"formula": "Ti4NbPt5", "space_group": "P4/mmm", "property": "plasma frequency and Fermi velocity", "method": {"name": "r²SCAN", "program": "The DFT code and BoltzTraP2 26.3.1", "known_error": "In our tests on 28 metals, its plasma frequencies missed the measured ones by 13% in the median and were mostly too high, most of all in the magnets Fe and FeSn, at 1.7 and 2.6 times the measured."}, "notes": ["BoltzTraP2 interpolated the bands from 364 irreducible k-points. The sums over the Fermi surface are at 300 K, without spin–orbit coupling. The plasma frequency is Drude's, unscreened. All electrons are taken to have one mean free path λ, which isn't calculated. Correlations that make electrons heavier are left out.", "These are the figures of the magnetic order that is given, and can change much with that order.", "The remaining notes are on the crystal's structure and ground state.", "r²SCAN can give a metal moments that are too large, or that the real one lacks, and can choose the wrong order."], "caution": "The crystal's structure or ground state is in some doubt; see the notes after the results.", "structure": {"cell": {"a": 2.812, "c": 19.628}, "sites": [["Ti", "2g", 0, 0, 0.2032], ["Ti", "2g", 0, 0, 0.4011], ["Nb", "1a", 0, 0, 0], ["Pt", "1d", 0.5, 0.5, 0.5], ["Pt", "2h", 0.5, 0.5, 0.1046], ["Pt", "2h", 0.5, 0.5, 0.3026]], "relaxed_in": "r²SCAN", "starting_structure": "a calculated one from the Alexandria database"}, "values": {"plasma_frequency_eV": 5.04, "rms_fermi_velocity_1e5_m_per_s": 4.96, "resistivity_times_mean_free_path_1e-16_ohm_m2": 10.3, "lowest_plasma_frequency_eV": 4.58, "highest_plasma_frequency_eV": 5.26, "resistivity_times_mean_free_path_along_best_axis_1e-16_ohm_m2": 9.34, "resistivity_times_mean_free_path_along_worst_axis_1e-16_ohm_m2": 12.9}, "ground_state": {"method": "r²SCAN", "program": "dft", "energy_above_hull_meV_per_atom": 14, "magnetic_order": "antiferromagnetic", "kind_of_order_is_decided_in_this_method": false}, "notes_on_the_results": {"notes": ["The plasma frequency is 5.26 eV in the ab plane and 4.58 along c, with a root mean square of 5.04. On their own k-mesh, these sums have 0.62 states per eV and atom at the Fermi level.", "The resistivity times λ is 9.34 × 10⁻¹⁶ Ω m² in the ab plane and 12.9 along c, with a harmonic mean of 10.3.", "The remaining notes are on the crystal's structure and ground state.", "The magnetic order is undecided, since the lowest states are too close to rank with confidence."]}, "run_times": {"this_property": ["r²SCAN single point with band energies, 5 runs (10 atoms, 1,024 k-points, spin-polarised): from 32 s (bands at 155 k-points) to 59 s (bands at 320 k-points) on 16 vCPUs (AMD EPYC), summing to 4.0 min.", "BoltzTraP2, band interpolation and Boltzmann transport, 3 runs (10 atoms, 28 bands): from 14 s (77 irreducible k-points) to 24 s (155 irreducible k-points) on 4 vCPUs (AMD EPYC), summing to 55 s.", "Together these used 68 vCPU-minutes."]}}